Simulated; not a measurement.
{"formula": "Ce2Rh2Ga", "space_group": "C2/c", "property": "magnetic ordering temperature, exchange couplings and magnons", "method": {"name": "r²SCAN linear response, with a classical Monte Carlo", "program": "The DFT code and UppASD 6.0.2"}, "notes": ["The spins are turned slightly, with all the electrons free to relax, and the energy is mapped on E = −Σ J e·e over pairs of unit vectors, so a positive J favours parallel spins.", "The response is on a k-mesh of 405 points, with 112 empty bands and a smearing of 0.1 eV.", "The Curie–Weiss temperature is much rougher than an ordering temperature, and can have the wrong sign where couplings compete.", "The remaining notes are on the crystal's structure and ground state.", "r²SCAN leaves the 4f electron of trivalent Ce at the Fermi level, which can make an insulator a metal. A partly filled 4f shell has several states in r²SCAN, and a calculation can end in one that is up to 0.1 eV per atom above the lowest.", "r²SCAN can give a metal moments that are too large, or that the real one lacks, and can choose the wrong order."], "caution": "Some of these results are doubtful; see the notes after them.", "values": {"curie_temperature_K": null}, "structure": {"cell": {"a": 10.109, "b": 5.401, "c": 7.979, "beta": 106.43}, "sites": [["Ce", "8f", 0.1464, 0.1639, 0.1467], ["Rh", "8f", 0.1309, 0.3627, 0.5149], ["Ga", "4e", 0, 0.6487, 0.25]], "relaxed_in": "r²SCAN", "starting_structure": "a calculated one from the Open Quantum Materials Database"}, "ground_state": {"method": "r²SCAN", "program": "dft", "energy_above_hull_meV_per_atom": 23, "magnetic_order": "ferromagnetic", "kind_of_order_is_decided_in_this_method": false}, "notes_on_the_results": {"notes": ["Because of the f moments of Ce, none of the figures below is given as a value.", "In this calculation it is a metal. Its spins are Ce 0.84 μB, with what they induce around them. Spin–orbit coupling is left out, and the functional describes the f moments of Ce badly, so what follows may be far from the truth.", "The chief couplings in meV, each with the first atom's number of such neighbours: Ce–Ce −0.09 (2 at 3.53 Å), +3.21 (1 at 3.67 Å), −1.65 (1 at 3.67 Å), +5.25 (1 at 3.77 Å), +4.63 (1 at 4.85 Å), +0.70 (4 at 5.40 Å), +2.31 (1 at 5.51 Å), +0.77 (2 at 5.73 Å), −0.10 (2 at 5.73 Å). They are chosen by strength, number and nearness, and the strongest left out is Ce–Ce +0.81 (1 at 7.95 Å), −0.46 (1 at 7.95 Å).", "All of one atom's couplings add up to: Ce +18.2 meV. The model fades them out between 7 and 14 Å, and each sum is of the faded ones, though the chief couplings are given whole.", "In the model this order is stable against every small turn, so no spiral, canting or other order lies lower.", "In a classical Monte Carlo (UppASD) it orders at 45 K, against 70 K in mean field. Moments this small change their size as they turn, which the model leaves out, so the temperatures may be wrong by a factor of two or more. The Curie–Weiss temperature is +70 K.", "Magnons, by UppASD's linear spin-wave theory without anisotropy: their band is 83 meV wide, and the stiffness D of ħω = Dq² is 111 meV Å², the geometric mean of three principal values that run from 84 to 180. That is an exchange stiffness A of 0.72 pJ/m. The higher magnons would be broadened by the electrons' spin flips. The model holds these small moments at a fixed size, so its magnons may be far off.", "The remaining notes are on the crystal's structure and ground state.", "The magnetic order is undecided, since the lowest states are too close to rank with confidence."]}, "run_times": {"this_property": ["r²SCAN single point (10 atoms, 75 k-points, spin-polarised, light settings): 24 s on 4 vCPUs (AMD EPYC).", "r²SCAN single point with exchange couplings (10 atoms, 405 k-points, spin-polarised): 39 min on 16 vCPUs (AMD EPYC).", "UppASD, classical Heisenberg Monte Carlo temperature scan with the model's ground state and spin waves (4 spins and 440 couplings per cell, supercells of some thousands of spins): 32 s on 16 vCPUs (AMD EPYC).", "Together these used 11 vCPU-hours."]}}